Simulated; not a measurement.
{"formula": "Sr2FeMoO6", "space_group": "C2/m", "property": "vacancy", "of": {"defect": "Sr vacancy", "charge": 0}, "method": {"name": "r²SCAN+U (U = 2.5 eV on Fe and 2.7 eV on Mo) supercell, relaxed in a fixed cell", "program": "dft", "known_error": ""}, "notes": ["The remaining notes are on the crystal's structure and ground state.", "The crystal's structure is within 0.1 Å of space group I4/m.", "A real form can lie above another if it is made at high pressure or temperature. DFT can also misrank two forms, as r²SCAN puts rutile above anatase, and hcp Co above bcc.", "r²SCAN+U can choose the wrong magnetic order, or give one to a crystal that really has none.", "With a U, an order of the d orbitals can distort a crystal far more than it really does."], "caution": "The crystal's structure or ground state is in some doubt; see the notes after the results.", "values": {"formation_energy_with_its_atom_put_in_its_element_eV": null, "element_as": null, "change_of_net_moment_muB": null}, "structure": {"cell": {"a": 7.814, "b": 8.009, "c": 5.522, "beta": 134.58}, "sites": [["Sr", "4g", 0, 0.2508, 0], ["Fe", "2c", 0, 0, 0.5], ["Mo", "2d", 0, 0.5, 0.5], ["O", "4h", 0, 0.2521, 0.5], ["O", "4i", 0.2201, 0, 0.4266], ["O", "4i", 0.2874, 0, 0.0046]], "relaxed_in": "r²SCAN+U (U = 2.5 eV on Fe and 2.7 eV on Mo)", "starting_structure": "a measured one from the Crystallography Open Database"}, "ground_state": {"method": "r²SCAN+U", "program": "dft", "energy_above_hull_meV_per_atom": 6, "magnetic_order": "ferrimagnetic"}, "notes_on_the_results": {"notes": ["Its energy isn't settled. The crystal itself has a lower form, into which the defect lets it relax. With the atom put back, the supercell of 80 atoms relaxes to 6 meV per atom under the crystal, or 0.46 eV in all. There O has moved furthest, by 0.06 Å, and to within 0.1 Å the space group is I4/m. In a metal, so small a gain may come from the sampling of k-points. In a supercell of 80 atoms that repeats every 11.0 Å, the calculation gave 5.56 eV for the vacancy, against fcc Sr (space group Fm-3m, ferromagnetic in r²SCAN, unlike the real metal; the moments lower that metal by about 8 meV per Sr atom). The vacancy is set against the supercell relaxed without it, which lies 0.46 eV under the undistorted crystal. The cell's net moment changed by +2.00 μB. A lone vacancy's energy in this crystal may be very different, so nothing here counts as a value. A learned potential (PET-OMat) finds the crystal itself ready to distort, as DFT does, so DFT started from the undistorted crystal. Other minima weren't looked for, and one may be lower.", "The remaining notes are on the crystal's structure and ground state.", "An atom of Fe has a shortest bond of 2.01 Å, against 1.86 in the starting structure. So it may have ended in a higher spin state than the real crystal's, and then the structure, moments and gap aren't the real one's.", "The crystal's relaxation began in space group I4/mmm with 10 atoms in the primitive cell, and didn't keep that symmetry.", "The crystal lies 6 meV per atom above another structure of this formula, one from our own calculations in space group P2_1/c.", "The gap depends on the magnetic order: on the k-points of the final runs in r²SCAN+U, an order with opposed spins at +10.2 meV per Fe has a gap of about 0.5 eV, where the given order has none.", "The crystal comes out as a metal with its U, which suits insulators: a U favours moments, and an order of charges or orbitals that would open a gap can be missed."]}, "run_times": {"this_property": ["The learned potential PET-OMat, relaxations of a supercell with a vacancy (79 atoms, 1 defect position): 53 s on 16 vCPUs (AMD EPYC).", "r²SCAN+U relaxation in a fixed cell, 2 runs (16 k-points, spin-polarised): 3.2 min (80 atoms, 7 steps) and 4.2 min (79 atoms, 8 steps) on 16 vCPUs (AMD EPYC).", "r²SCAN+U single point, 4 runs (spin-polarised): from 12 s (20 atoms, 64 k-points) to 13 min (80 atoms, 144 k-points) on 16 vCPUs (AMD EPYC), summing to 24 min.", "Together these used 8.7 vCPU-hours.", "Its runs, timed or not, include those on the perfect crystal, but not any shared ones behind its element's energy."]}}